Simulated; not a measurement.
{"formula": "AgGaSe2", "space_group": "I-42d", "property": "the elastic constants, and the bulk, shear and Young's moduli", "method": {"name": "small strains, starting from the crystal as relaxed in r²SCAN", "program": "VASP 6.6.1", "run_in": "r²SCAN", "as_run": ["VASP strained the relaxed crystal, in r²SCAN."], "in_general": "The cell is strained slightly along each independent direction, its atoms are relaxed, and the elastic constants are read from the stresses, in the ground state's own method and magnetic order. The moduli are Hill's means for a dense polycrystal at 0 K. They say how a perfect crystal gives at first, and nothing of when it yields or breaks. Our DFT code, VASP or ABINIT gives the forces and stresses, and our own scripts fit the constants to them. Outside our DFT code they also relax the atoms, and they correct VASP's stress for its cutoff."}, "notes": ["VASP strained the relaxed crystal, in r²SCAN."], "values": {"bulk_modulus_in_GPa": 58, "shear_modulus_in_GPa": 17, "Young's_modulus_in_GPa": 47}, "structure": {"cell": {"a": 6.013, "c": 11.008}, "sites": [["Ag", "4a", 0, 0, 0], ["Ga", "4b", 0, 0, 0.5], ["Se", "8d", 0.2821, 0.25, 0.125]], "relaxed_in": "r²SCAN", "starting_structure": "a measured one from the Crystallography Open Database"}, "notes_on_the_results": {"notes": ["Elastic constants in GPa (atoms relaxed under strains of about 1%, x along a and y in the plane of a and b): C₁₁ = 76.6, C₁₂ = 49.6, C₁₃ = 50.0, C₃₃ = 66.8, C₄₄ = 20.9, C₆₆ = 27.3.", "A polycrystal, by Hill's mean: bulk modulus 57.5 GPa, shear modulus 17.4 GPa, Young's modulus 47.4 GPa, Poisson's ratio 0.36."]}, "run_times": {"this_calculation": ["The learned potential PET-OMat, finite-difference Hessian to precondition DFT's relaxation, 5 runs (8 atoms): 7 to 9 s each on 4 vCPUs (AMD EPYC), summing to 40 s.", "VASP, r²SCAN relaxation in a fixed cell for the elastic constants, 5 runs (8 atoms, 245 k-points): from 8.7 min (2 steps) to 22 min (4 steps) on 16 vCPUs, summing to 69 min.", "VASP, r²SCAN single point for the elastic constants (8 atoms, 245 k-points): 6.5 min on 4 vCPUs (AMD EPYC).", "Together these used 19 vCPU-hours."]}}